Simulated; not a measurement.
{"formula": "Sr2CuO2I", "space_group": "R-3m", "property": "electric field gradients and quadrupole couplings", "method": {"name": "r²SCAN", "program": "dft", "known_error": "In our tests on 74 crystals, 83 quadrupole couplings of various elements lay typically 10% from the measured ones, and within 25% four times in five, though small ones can be far off."}, "notes": ["The gradients are for atoms at rest. Vzz is the tensor's principal value of largest size. A coupling is the size of eQVzz/h, for the isotope's tabulated quadrupole moment Q (Stone, IAEA, INDC(NDS)-0833, 2021).", "Spin–orbit coupling is left out, which can move the gradients at and beside I. In our tests it moved some heavy elements' by next to nothing, and Bi's in Bi₂Se₃ by over half.", "The remaining notes are on the crystal's structure and ground state.", "r²SCAN binds monovalent Cu in oxides too weakly against divalent Cu and the metal, by about 0.1 eV for each Cu atom in our test against measurement. So it makes Cu₂O unstable against CuO and Cu, though the real one is stable.", "r²SCAN puts Cu's and Ag's filled d levels too high, so such a compound's gap is typically 0.8 to 1.5 eV too narrow, and can close."], "structure": {"cell": {"a": 4.102, "c": 29.565}, "sites": [["Sr", "6c", 0, 0, 0.2522], ["Cu", "3a", 0, 0, 0], ["O", "6c", 0, 0, 0.0606], ["I", "3b", 0, 0, 0.5]], "relaxed_in": "r²SCAN", "starting_structure": "a calculated one, made by putting other elements into a structure from the Materials Project or the Crystallography Open Database and relaxing it with the learned potential PET-OMat"}, "values": {"sites": {"Sr": {"Vzz_1e21_V_per_m2": 9.97, "asymmetry": 0.0, "isotope": "87Sr", "quadrupole_coupling_size_MHz": 73.5, "highest_NQR_line_MHz": 12.3}, "Cu": {"Vzz_1e21_V_per_m2": -10.2, "asymmetry": 0.0, "Vzz_axis": "along c (towards a neighbouring O)", "isotope": "63Cu", "quadrupole_coupling_size_MHz": 54.3, "highest_NQR_line_MHz": 27.1}, "O": {"Vzz_1e21_V_per_m2": 5.39, "asymmetry": 0.0, "isotope": "17O", "quadrupole_coupling_size_MHz": 3.34, "highest_NQR_line_MHz": 1.0}, "I": {"Vzz_1e21_V_per_m2": 15.2, "asymmetry": 0.0, "isotope": "127I", "quadrupole_coupling_size_MHz": 252, "highest_NQR_line_MHz": 75.7}}}, "ground_state": {"method": "r²SCAN", "program": "dft", "energy_above_hull_meV_per_atom": 14, "magnetic_order": "none"}, "notes_on_the_results": {"notes": ["By Löwdin's projections, Cu's d orbitals hold 9.58 electrons, and dxy + dx²−y² − (dxz + dyz)/2 − dz² is +0.36, with z along the axis of Vzz. These counts move charge from anions to cations, so they compare only between sites with like neighbours, and to about 0.03 electron. A positive imbalance makes Vzz more positive, but uneven p orbitals, which aren't counted, often outweigh it."]}, "run_times": {"this_property": ["r²SCAN single point with electric field gradients (6 atoms, 338 k-points): 14 s on 4 vCPUs (Intel Xeon).", "r²SCAN single point (6 atoms, 338 k-points): 14 s on 4 vCPUs (Intel Xeon).", "Together these used 1.9 vCPU-minutes."]}}